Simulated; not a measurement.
{"formula": "Ca3HgCl8", "space_group": "R-3m", "property": "effective masses", "method": {"name": "r²SCAN+rVV10 without spin–orbit coupling or phonons, as the bare bands' conductivity masses, averaged over each edge's carriers at 300 K", "program": "The DFT code and BoltzTraP2 26.3.1", "known_error": "In our tests against HSE06 with spin–orbit coupling, r²SCAN's mean masses were 8% off for the electrons of 12 semiconductors and 13% off for the holes of nine, which were mostly too light."}, "notes": ["A carrier's mass is the harmonic mean over directions.", "The distance to the next band is the least at one k-point, among the states within 0.1 eV of the edge.", "Spin–orbit coupling on its heavy atoms can change the masses markedly.", "Coordinates of k are in the reciprocal axes of the conventional cell.", "The remaining notes are on the crystal's structure and ground state.", "The gap of a halide in r²SCAN+rVV10 is typically 25 to 35% too narrow, by our tests."], "structure": {"cell": {"a": 8.09, "c": 17.065}, "sites": [["Ca", "9d", 0.5, 0, 0.5], ["Hg", "3b", 0, 0, 0.5], ["Cl", "6c", 0, 0, 0.2482], ["Cl", "18h", 0.1642, 0.8358, 0.5832]], "relaxed_in": "r²SCAN+rVV10", "starting_structure": "a calculated one from the Alexandria database"}, "values": {"electron_mass_mₑ": 0.56, "electron_masses_by_direction_mₑ": {"in the ab plane": 0.5, "along c": 0.74}, "electron_density_of_states_mass_mₑ": 0.55, "effective_density_of_conduction_states_at_300_K_per_cm3": 1e+19, "conduction_bottom_at": "Γ", "distance_to_the_next_conduction_band_eV": 2.85, "hole_mass_mₑ": 2.3, "hole_masses_by_direction_mₑ": {"in the ab plane": 2.8, "along c": 1.7}, "hole_density_of_states_mass_mₑ": 9.2, "effective_density_of_valence_states_at_300_K_per_cm3": 7e+20, "valence_top_at": "zone-boundary point k = (0, 0.5, 1)", "distance_to_the_next_valence_band_eV": 0.0}, "ground_state": {"method": "r²SCAN+rVV10", "program": "dft", "energy_above_hull_meV_per_atom": 40, "magnetic_order": "none"}, "notes_on_the_results": {"notes": ["The valence band comes within 0.02 eV of its top at Γ too.", "The remaining notes are on the crystal's structure and ground state.", "The crystal's relaxation began in space group C2/m with 12 atoms in the primitive cell, and ended within 0.03 Å of the higher symmetry of space group R-3m."]}, "run_times": {"this_property": ["r²SCAN+rVV10 single point with band energies, 2 runs (12 atoms, 3×3×3 k-mesh): 10 s (bands at 1 k-point) and 17 s (bands at 26 k-points) on 4 vCPUs (Intel Xeon).", "r²SCAN+rVV10 single point with band energies, 5 runs (12 atoms, 3×3×3 k-mesh): from 12 s to 28 s (both of those: bands at 320 k-points) on 16 vCPUs (Intel Xeon), summing to 91 s.", "BoltzTraP2, band interpolation and Boltzmann transport (12 atoms, 4 bands, 517 irreducible k-points): 14 s on 4 vCPUs (Intel Xeon).", "Together these used 27 vCPU-minutes."]}}